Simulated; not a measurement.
{"formula": "Li2PbGeS4", "space_group": "I-42m", "property": "an insulator's quasiparticle gap, with spin–orbit coupling", "method": {"name": "G₀W₀ with spin–orbit coupling, starting from the crystal as relaxed in r²SCAN", "program": "dft", "run_in": "G₀W₀ with spin–orbit coupling", "as_run": ["G₀W₀ from r²SCAN, by the DFT code, on the structure that r²SCAN relaxed in the DFT code, with the screening's full dependence on frequency and without phonons. Each band edge is then moved as spin–orbit coupling moves it in r²SCAN."], "by_quantity": ["band gap, least direct gap: G₀W₀ from r²SCAN, plus r²SCAN's shift by spin–orbit coupling"], "in_general": "One step of many-body perturbation theory corrects the band edges, usually r²SCAN's. With elements beyond Ni, each then moves as spin–orbit coupling moves it in r²SCAN. Excitons and phonons are left out. On 23 heavy-atom crystals it missed measured gaps by 0.2 eV on average and 0.9 at worst, mostly too wide. Beyond those, CsF's was 0.8 too narrow. Copper's filled d levels make gaps about 1 eV too narrow, probably partly because our basis is incomplete. The DFT code calculates the quasiparticle levels, and r²SCAN's with and without the coupling. Our own scripts extrapolate the first in plane waves and k-points, interpolate them onto the crystal's denser bands, and add the coupling's effect.", "caveats": ["No parameter was fitted to measurement, but r²SCAN is G₀W₀'s usual start here because it came nearest to measured gaps in tests, which may have included this crystal."]}, "notes": ["G₀W₀ from r²SCAN, by the DFT code, on the structure that r²SCAN relaxed in the DFT code, with the screening's full dependence on frequency and without phonons. Each band edge is then moved as spin–orbit coupling moves it in r²SCAN."], "caution": "Some of these results are doubtful; see the notes after them.", "structure": {"cell": {"a": 6.523, "c": 7.871}, "sites": [["Li", "4d", 0, 0.5, 0.25], ["Pb", "2a", 0, 0, 0], ["Ge", "2b", 0, 0, 0.5], ["S", "8i", 0.197, 0.197, 0.3388]], "relaxed_in": "r²SCAN", "starting_structure": "a measured one from the Crystallography Open Database"}, "values": {"band_gap_by_G₀W₀_plus_r²SCAN's_shift_by_spin–orbit_coupling_in_eV": 2.68, "least_direct_gap_by_G₀W₀_plus_r²SCAN's_shift_by_spin–orbit_coupling_in_eV": 2.75, "excess_of_the_least_direct_gap_over_the_band_gap_by_G₀W₀_plus_r²SCAN's_shift_by_spin–orbit_coupling_in_eV": 0.07}, "notes_on_the_results": {"notes": ["Band gap in G₀W₀, with spin–orbit coupling: 2.68 eV, indirect, from the zone-boundary point k = (0.5, 0, 0.5) to a point near k = (0.75, 0, 0). The least direct gap is 2.75 eV, at a point near k = (0.65, 0, 0.21). Here k is in the reciprocal axes of the conventional cell. Without the coupling the band gap is 3.53 eV. The steps and the error that follow are of that gap.", "In r²SCAN, G₀W₀'s two edge states lie 2.64 eV apart. With bare exact exchange in place of r²SCAN's exchange and correlation they would lie 8.8 eV apart, so screening takes back 5.3 eV. The quasiparticles' weights Z are 0.76 at the top and 0.79 at the bottom.", "Convergence: 32 k-points, with the screening and the empty bands cut off at 100 eV, give an unconverged 3.39 eV. Extrapolating the mesh, from 16 and 32 points, changes that by +0.05 eV. Extrapolating the basis, by runs with harder PAW files and cutoffs of up to 260 eV on a coarser mesh, and by a remainder that is fitted to higher cutoffs in small cells, changes it by +0.09 eV. An edge lies between the mesh's points, where the correction is interpolated. The numerical error is about ±0.08 eV, mostly from the basis."], "on_the_method": {"caveats": ["An edge lies between the mesh's points, where the correction is interpolated. The numerical error is about ±0.08 eV, mostly from the basis."], "uncertainty_of_the_calculation": {"band gap": "0.08 eV"}}}, "run_times": {"this_calculation": ["G₀W₀@r²SCAN quasiparticle energies with their ground state, 6 runs (8 atoms): from 22 s (4 k-points, 409 bands, 100 eV screening cutoff) to 12 min (4 k-points, 1,627 bands, 260 eV screening cutoff) on 4 vCPUs (Intel Xeon), summing to 23 min.", "r²SCAN single point with band energies, 2 runs (8 atoms, 75 k-points): 7 s (bands at 5 k-points) and 7 s (bands at 4 k-points) on 4 vCPUs (Intel Xeon).", "r²SCAN+SOC single point with band energies (8 atoms, 75 k-points, with a search for the band edges over many further k-points): 22 s on 16 vCPUs (AMD EPYC).", "Together these used 1.7 vCPU-hours."]}}